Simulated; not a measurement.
{"step": "CH3C(CH)NH2* → CH3C(C)NH2* + H*", "face": "CoSi₂(110)", "about": "Part of a network of reactions for the thermal atomic layer deposition of CoSi2 on itself. The slab was cut from the crystal at rev-vdW-DF2's lattice (a = 5.349 Å), and is 7.6 Å thick, with its lowest 60% of atoms held and Co and Si outermost. In rev-vdW-DF2 its surface energy is 16% above that of the lowest face that was tried, (111), at chemical potentials midway between those of the film's equilibria with its two neighbouring solids. In rev-vdW-DF2's tests of this slab with Cl, CO and an adatom, a finer k-mesh than the energies' moved an energy of adsorption by up to 0.03 eV (1.8%), a wider cell (where the site was the same) by 0.02 eV (1.3%), and more held layers by 0.03 eV (1.8%), where the percentages are of those energies' mean size.", "method": "Plane-wave PAW DFT in our DFT code. rev-vdW-DF2 made the structures and vibrations, from starts that learned potentials proposed, and r²SCAN+rVV10, optB88-vdW and RPBE are single points on those structures. optB88-vdW is close kin to rev-vdW-DF2, so their agreement shows little, and RPBE has no dispersion, so it binds large fragments too weakly. A star marks what is adsorbed. Each fragment is alone in its cell on a clean face, where a film that grows is crowded and rough. Energies are electronic, with no zero-point energy unless they say so. The slab is Co30Si60, with its lowest 54 atoms held, in a cell of 1.21 nm² by 25 Å, with a dipole correction. Its k-mesh is 2×2 shifted for structures and 3×3 shifted for energies, which are extrapolated from a Gaussian smearing of 0.2 eV. Each energy had a search for lower electronic states. rev-vdW-DF2's also tested for a magnet, and the other methods have spin only where it found one. Wavenumbers are with the slab held still, so by the reduced mass the stretch of a bond to one of its atoms is too low, by up to about half where that atom is much the lighter. Reactants and products are each at their lowest found, and apart, from runs that aren't among those timed here. Atoms count as bonded within 1.22 times the sum of their covalent radii plus 0.1 Å, and hollows of different stacking aren't told apart.", "search": "The learned potential PET-MAD began 18 scans and 40 guesses with the bonds half made, and refined the lowest, which it also tried at 24 other places. Another learned potential climbed from 32 copies of the lowest tops. DFT tried 3 of the lowest paths, and a lower one may exist. Moves between sites and conformers are taken to be faster than the step. One calculator jumped between all these structures, which is the likely cause of any warning on its trajectory's energy.", "known_errors": ["Against 15 barriers of small molecules on Ru, Rh, Ir and NiAl, derived from measurements (three are those of functionals that match molecular beams, one of them RPBE), the mean absolute error was 0.41 eV (46% of the mean size) in rev-vdW-DF2, 0.50 (55%) in r²SCAN+rVV10, 0.35 (39%) in optB88-vdW and 0.16 (18%) in RPBE. On average rev-vdW-DF2 put the 7 from the gas 0.56 eV (77%) too low, the 5 splittings on the surface 0.29 eV (31%) too low and the 3 recombinations 0.28 eV (22%) too high. In rev-vdW-DF2, 29 differences between them of over 0.2 eV (0.87 on average) were 58% off, and 86% had the right sign. So rev-vdW-DF2 missed our pass mark (0.2 eV and 25%, with differences under 50% off and 85% right in sign). RPBE met it. Trends between faces are barely tested. No measured case had a halogen, a precursor or a large ligand, or was on Mo or a silicide.", "A random 162 steps were searched again on PET-MAD alone, about three times as hard and from another seed. In rev-vdW-DF2 its top was over 0.1 eV lower (about 14% of a typical barrier) in 24, and that much higher in 11. Only 10 of the lower ones were converged saddles that lead to the products, and those were at most 0.5 eV lower.", "As a test of the program alone, VASP made r²SCAN+rVV10 single points on the same structures for 1099 steps of smaller fragments without spin. Its barriers differed from our DFT code's by a mean 0.004 eV (0.6% of their mean size), and by at most 0.03."], "outcome": "The top is a saddle that was converged on DFT's forces, with a negative curvature along its mode. DFT relaxations from its two sides gave the structures before and after it. Those could stop at 0.05 eV/Å, so either may be a shelf and no true minimum.", "top_above_the_reactants_eV": {"rev-vdW-DF2": 1.33, "r²SCAN+rVV10": 1.56, "optB88-vdW": 1.28, "RPBE": 1.12, "range": "0.44 eV, 33% of their mean size (0.28 eV without RPBE)"}, "reaction_energy_eV": {"rev-vdW-DF2": 0.59, "r²SCAN+rVV10": 0.67, "optB88-vdW": 0.5, "RPBE": 0.34, "range": "0.33 eV, 63% of their mean size (0.17 eV without RPBE)", "signs": "agree"}, "rates": {"about": "By transition-state theory, at kT/h over the highest in free energy of the top and the two sides, with no tunnelling, diffusion or count of equivalent paths. Where two fragments meet, a constant is per site, and is to be multiplied by both coverages. The adsorbate's atoms vibrate harmonically on a rigid slab, with imaginary modes and those under 50 cm⁻¹ raised to that, which understates the entropy of what is loosely bound.", "°C": [200, 300, 400], "forward": {"rev-vdW-DF2_zero_point_change_to_the_top_eV": -0.2, "rev-vdW-DF2_prefactor_over_the_top_at_300_°C_per_s": "3.7e+14", "log10_rate_constant_per_s": {"rev-vdW-DF2": [2.3, 4.6, 6.2], "r²SCAN+rVV10": [-0.1, 2.6, 4.5], "optB88-vdW": [2.9, 5.1, 6.6], "RPBE": [4.5, 6.4, 7.8], "range": [4.6, 3.8, 3.3], "range_without_RPBE": [3.0, 2.5, 2.1]}}, "backward": {"rev-vdW-DF2_zero_point_change_to_the_top_eV": -0.05, "rev-vdW-DF2_prefactor_over_the_top_at_300_°C_per_s": "2.8e+12", "log10_rate_constant_per_s": {"rev-vdW-DF2": [5.0, 6.4, 7.3], "r²SCAN+rVV10": [3.4, 5.0, 6.2], "optB88-vdW": [4.6, 6.0, 7.0], "RPBE": [4.5, 5.9, 7.0], "range": [1.6, 1.4, 1.1], "range_without_RPBE": [1.6, 1.4, 1.1]}}}, "in_rev-vdW-DF2": {"apart": {"CH3C(CH)NH2*": "C to 1 Co and 1 Si; C to 1 Co; N to 1 Si", "CH3C(C)NH2*": "C to 2 Si", "H*": "H to 1 Co and 1 Si"}, "along_the_path": {"before": {"eV_against_the_top_on_the_structures_mesh": -0.47, "parting_C1–H2_Å": 1.14, "bonded": "C to 1 Co and 1 Si"}, "top": {"eV_against_the_top_on_the_structures_mesh": 0.0, "parting_C1–H2_Å": 1.72, "bonded": "C to 1 Co and 1 Si; H to 1 Co"}, "after": {"eV_against_the_top_on_the_structures_mesh": -0.36, "parting_C1–H2_Å": 2.59, "bonded": "C to 1 Co and 1 Si; H to 1 Co and 1 Si"}}, "at_the_top": {"bonds_to_the_slab_Å": {"C1–Si(s)": [1.83], "C1–Co(s)": [1.98], "H2–Co(s)": [1.51]}, "own_bonds_Å": {"C1–C3": 1.37, "C3–C4": 1.5, "C3–N8": 1.37}, "bader_charge_e": -0.82, "bader_charges_e": {"C1": -0.96, "C3": 0.45, "C4": 0.03, "N8": -1.1}, "work_function_eV": {"clean": 5.09, "with_it": 4.36}, "d_band_centre_of_the_bonded_atoms_when_clean_eV": -1.17, "largest_move_of_a_slab_atom_Å": 0.24, "wavenumbers_cm-1": "733i 58 74 109 153 234 254 285 331 354 461 482 546 624 910 982 1005 1137 1301 1352 1417 1423 1540 1587 1859 2925 2978 3040 3435 3564", "structure_Å": "C1 0.00 0.00 1.37; H2 1.48 0.86 1.53; C3 -0.59 0.11 2.59; C4 -1.31 -1.02 3.27; H5 -1.16 -1.96 2.73; H6 -2.39 -0.82 3.32; H7 -0.94 -1.14 4.30; N8 -0.53 1.27 3.32; H9 -1.17 1.40 4.10; H10 -0.22 2.12 2.85; Co(s) 0.98 1.21 0.14; Si(s) 0.37 -1.24 0.07"}}, "run_times": ["a search for a fragment's poses with the learned potential PET-MAD (100 atoms): 653 s on 16 vCPUs (AMD EPYC).", "a search for a step's saddles with the learned potential PET-MAD (100 atoms): 904 s on 16 vCPUs (AMD EPYC).", "rev-vdW-DF2 search for a saddle and its ends in our DFT code, with the learned potential PET-MAD choosing the steps (100 atoms): 2,492 s on 16 vCPUs (Intel Xeon).", "rev-vdW-DF2 relaxation of a slab in our DFT code (90 atoms): 25 s on 16 vCPUs (AMD EPYC).", "rev-vdW-DF2 single point on a slab in our DFT code, with a search for lower electronic states, 3 runs (90 to 100 atoms): 59 to 470 s each on 16 vCPUs (AMD EPYC, Intel Xeon).", "r²SCAN+rVV10 single point on a slab in our DFT code, with a search for lower electronic states, 2 runs (90 to 100 atoms): 132 to 138 s each on 16 vCPUs (AMD EPYC).", "optB88-vdW single point on a slab in our DFT code, with a search for lower electronic states, 2 runs (90 to 100 atoms): 73 to 154 s each on 16 vCPUs (AMD EPYC, Intel Xeon).", "RPBE single point on a slab in our DFT code, with a search for lower electronic states, 2 runs (90 to 100 atoms): 38 to 46 s each on 16 vCPUs (AMD EPYC).", "searches for saddles and their ends with a learned potential, and not DFT (100 atoms): 21 s on one shared H100.", "rev-vdW-DF2 force constants of an adsorbate by finite differences in our DFT code, 2 runs (100 atoms): 598 to 837 s each on 16 vCPUs (AMD EPYC, Intel Xeon)."]}